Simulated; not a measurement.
{"formula": "YHBr3", "space_group": "P2/c", "property": "relaxed structure and formation energy", "method": {"name": "r²SCAN+rVV10", "program": "dft", "known_error": "On layered crystals in our tests, it missed measured formation enthalpies by 0.08 eV per atom and volumes by 1.9% on average. Its competing phases and elements may have used any of our builds. Put on one zero, their energies agreed within 0.13 meV per atom in nine of ten, but about one magnetic run in fifty ended in another state."}, "notes": ["A learned potential took the relaxation's first steps, and DFT finished it. No distortion of lower symmetry was looked for, except any that an order of spins or orbitals brings, so the crystal may be unstable against one.", "The hull is built from a list of measured and predicted phases of these elements, in the same method. Most of those were relaxed by a learned potential and then loosely by DFT, which in a few left the potential's cell as it was.", "In our tests the cohesive energies of 22 transition metals missed by 0.4 eV per atom on average, and a compound carries its elements' errors in proportion.", "The formation energy leaves out zero-point energy, which matters with so much hydrogen.", "A label such as Br1 counts that element's sites, in the structure's order.", "The formation energy is relative to hcp Y (ferromagnetic in r²SCAN+rVV10, unlike the real metal; the moments lower that metal by about 40 meV per Y atom), H₂ molecules and solid Br₂.", "Our list of phases has no other structure of this formula, so none was compared.", "The gap of a halide in r²SCAN+rVV10 is typically 25 to 35% too narrow, by our tests."], "caution": "Some of these results are doubtful; see the notes after them.", "values": {"formation_energy_eV_per_atom": -1.647, "energy_above_hull_meV_per_atom": 59, "cohesive_energy_eV_per_atom": 3.87, "band_gap_eV": 4.37, "gap_is_direct": true, "least_direct_gap_eV": 4.37, "density_g_per_cm3": 3.39, "volume_Å3_per_atom": 32.29, "magnetic_order": "none", "dimensions_of_bonding": 2, "is_polar": false, "nearest_neighbours_Å": {"H–H": 0.75, "Y–Br": 2.75}, "neighbours": {"Y": "6 Br at 2.75 to 2.88 Å", "H": "1 H at 0.75 Å", "Br1": "2 Y at 2.76 and 2.85 Å (101° apart)", "Br2": "2 Y at 2.75 and 2.88 Å (99° apart)", "Br3": "2 Y at 2.80 and 2.82 Å (100° apart)"}, "lowest_mixture_of_other_formulas": [{"formula": "YBr3", "space_group": "R-3", "share_of_atoms": 0.8, "formation_energy_eV_per_atom": -2.132, "structure_is_by_analogy": true}, {"formula": "H2", "space_group": "I4/mmm", "share_of_atoms": 0.2, "formation_energy_eV_per_atom": -0.004, "structure_is_from": "the Materials Project"}], "energy_above_that_mixture_meV_per_atom": 59}, "structure": {"cell": {"a": 7.096, "b": 7.263, "c": 13.247, "beta": 108.93}, "sites": [["Y", "4g", 0.0002, 0.2514, 0.0875], ["H", "4g", 0.0548, 0.2992, 0.7549], ["Br", "4g", 0.2414, 0.0614, -0.0031], ["Br", "4g", 0.2566, 0.4471, 0.5782], ["Br", "4g", 0.2691, 0.2506, 0.2957]], "relaxed_in": "r²SCAN+rVV10", "before_relaxation": {"source": "a calculated one from the Alexandria database", "space_group": "P2/c", "cell": {"a": 7.693, "b": 7.522, "c": 13.159, "beta": 108.34}, "sites": [["Y", "4g", 0.0001, 0.25, 0.0841], ["H", "4g", 0.0514, 0.2378, 0.7613], ["Br", "4g", 0.2418, 0.0271, 0.0241], ["Br", "4g", 0.2417, 0.472, 0.5655], ["Br", "4g", 0.2464, 0.2504, 0.2954]]}}, "notes_on_the_results": {"notes": ["The crystal's relaxation moved far from the starting structure.", "Through its 6 Br, Y shares edges with 3 Y.", "The strongest bonds, judged by their lengths, form layers and separate H₂ groups, and the shortest contact between those is H–Br at 3.29 Å. Between atoms other than H it is Br–Br at 3.75 Å.", "No moments survive from a start with parallel spins.", "The band gap is direct, at Γ."]}, "run_times": {"relaxation_and_ground_state": ["The learned potential PET-MAD, first guess at the structure, which DFT may not use (20 atoms): 13 s on 4 vCPUs (AMD EPYC).", "r²SCAN+rVV10 single point (20 atoms, 12 k-points, spin-polarised): 7 s on 16 vCPUs (Intel Xeon).", "r²SCAN+rVV10 relaxation, 2 runs (20 atoms): 12 s (75 k-points, 2 steps) and 21 s (12 k-points, 11 steps) on 16 vCPUs (Intel Xeon).", "r²SCAN+rVV10 single point with band energies, 2 runs (20 atoms, 18 k-points): 11 s (bands at 16 k-points) and 17 s (bands at 68 k-points) on 16 vCPUs (Intel Xeon).", "Together these used 19 vCPU-minutes."]}}